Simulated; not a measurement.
{"formula": "KOsBr6", "space_group": "C2/c", "property": "relaxed structure and formation energy", "method": {"name": "r²SCAN+rVV10", "program": "dft"}, "notes": ["A learned potential took the relaxation's first steps, and DFT finished it. No distortion of lower symmetry was looked for, except any that an order of spins or orbitals brings, so the crystal may be unstable against one.", "The values with spin–orbit coupling rest on a further run, with no atom moved and the spins started along c. All the others leave it out.", "The hull is built from a list of measured and predicted phases of these elements, in the same method. Most of those were relaxed by a learned potential and then loosely by DFT, which in a few left the potential's cell as it was.", "In our tests the cohesive energies of 22 transition metals missed by 0.4 eV per atom on average, and a compound carries its elements' errors in proportion.", "A label such as Br1 counts that element's sites, in the structure's order.", "The formation energy is relative to bcc K, hcp Os and solid Br₂.", "Our list of phases has no other structure of this formula, so none was compared.", "Its gap is called direct or indirect in the zone of the magnetic cell, which is twice as large as the crystal's primitive cell and folds its bands.", "Without a U, the gap in r²SCAN+rVV10 of a compound with moments on an open d shell can be several times too narrow.", "With spin–orbit coupling a gap in r²SCAN+rVV10 is usually too narrow, so it needn't be nearer the real one than the gap without.", "The magnetic orders were compared without spin–orbit coupling, which is strong on Os, and can change which is lowest.", "r²SCAN+rVV10 can choose the wrong magnetic order, or give one to a crystal that really has none."], "caution": "Some of these results are doubtful; see the notes after them.", "values": {"formation_energy_eV_per_atom": -0.68, "energy_above_hull_meV_per_atom": 0, "cohesive_energy_eV_per_atom": 2.98, "band_gap_eV": 0.86, "gap_is_direct": false, "least_direct_gap_eV": 0.88, "density_g_per_cm3": 4.75, "volume_Å3_per_atom": 30.98, "magnetic_order": "antiferromagnetic", "kind_of_order_is_decided_in_this_method": true, "net_moment_μB_per_formula_unit": 0.0, "formation_energy_with_spin_orbit_eV_per_atom": -0.682, "band_gap_with_spin_orbit_eV": 0.68, "dimensions_of_bonding": 3, "is_polar": false, "nearest_neighbours_Å": {"Os–Br": 2.46, "K–Br": 3.32}, "neighbours": {"K": "10 Br at 3.32 to 3.56 Å", "Os": "6 Br (2 at 2.46 and 4 at 2.48 Å) [OsBr₆ octahedron]", "Br1": "1 Os at 2.46 Å and 1 K at 3.32 Å", "Br2": "1 Os at 2.48 Å and 2 K at 3.34 and 3.45 Å", "Br3": "1 Os at 2.48 Å and 2 K at 3.35 and 3.56 Å"}, "lowest_mixture_of_other_formulas": [{"formula": "OsBr5", "space_group": "P-1", "share_of_atoms": 0.45, "formation_energy_eV_per_atom": -0.213, "structure_is_from": "OQMD"}, {"formula": "K2OsBr6", "space_group": "I4/mmm", "share_of_atoms": 0.45, "formation_energy_eV_per_atom": -1.044, "structure_is_from": "the Materials Project"}, {"formula": "KBr3", "space_group": "Pnma", "share_of_atoms": 0.1, "formation_energy_eV_per_atom": -1.036, "structure_is_by_analogy": true}], "energy_above_that_mixture_meV_per_atom": -11}, "structure": {"cell": {"a": 10.134, "b": 8.699, "c": 11.292, "beta": 95.31}, "sites": [["K", "4e", 0, 0.5124, 0.25], ["Os", "4c", 0.25, 0.25, 0], ["Br", "8f", 0.0255, 0.1758, 0.9197], ["Br", "8f", 0.1846, 0.4763, 0.5088], ["Br", "8f", 0.1893, 0.2054, 0.2052]], "relaxed_in": "r²SCAN+rVV10", "before_relaxation": {"source": "a calculated one from the Alexandria database", "space_group": "C2/c", "cell": {"a": 10.414, "b": 9.52, "c": 11.49, "beta": 93.02}, "sites": [["K", "4e", 0, 0.5216, 0.25], ["Os", "4c", 0.25, 0.25, 0], ["Br", "8f", 0.0264, 0.1885, 0.9361], ["Br", "8f", 0.1909, 0.4955, 0.5059], ["Br", "8f", 0.1955, 0.2216, 0.2072]]}}, "notes_on_the_results": {"notes": ["Its band edges weren't searched for again with spin–orbit coupling, so its gap with that may be too wide."], "on_the_method": {"known_error": "On compounds with a large volume per atom in our tests, it missed measured formation enthalpies by 0.06 eV per atom and volumes by 1.7% on average. Its competing phases and elements may have used any of our builds. Put on one zero, their energies agreed within 0.13 meV per atom in nine of ten, but about one magnetic run in fifty ended in another state."}}, "run_times": {"relaxation_and_ground_state": ["The learned potential PET-MAD, first guess at the structure, which DFT may not use (16 atoms): 11 s on 4 vCPUs (Intel Xeon).", "r²SCAN+rVV10 single point (16 atoms, 18 k-points, spin-polarised): 20 s on 4 vCPUs (Intel Xeon).", "r²SCAN+rVV10 single point, 22 runs: from 7 s (16 atoms, 48 k-points, light settings) to 67 s (32 atoms, 36 k-points, spin-polarised, light settings) on 16 vCPUs, summing to 8.6 min.", "r²SCAN+rVV10 relaxation (16 atoms, 48 k-points, spin-polarised, 7 steps): 27 s on 16 vCPUs (Intel Xeon).", "r²SCAN+rVV10 single point with band energies, 4 runs (32 atoms, spin-polarised): from 26 s (48 k-points, bands at 20 k-points) to 75 s (48 k-points, bands at 27 k-points) on 16 vCPUs, summing to 3.2 min.", "r²SCAN+rVV10+SOC single point with band energies (32 atoms, 18 k-points, bands at 13 k-points): 2.1 min on 16 vCPUs (Intel Xeon).", "Together these used 3.9 vCPU-hours."]}}